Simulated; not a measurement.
{"formula": "NiAu2(CN)8·8H2O", "space_group": "P-1", "property": "electric field gradients and quadrupole couplings", "method": {"name": "r²SCAN+rVV10", "program": "our DFT code", "known_error": "These runs use our DFT code's usual PAW data, as the ground state did."}, "notes": ["The gradients are for atoms at rest. Vzz is the tensor's principal value of largest size. A coupling is the size of eQVzz/h, for the isotope's tabulated quadrupole moment Q (Stone, IAEA, INDC(NDS)-0833, 2021). A site's number counts its element's sites in the structure's order.", "Spin–orbit coupling is left out, which can move the gradients at and beside Au. In our tests it moved some heavy elements' by next to nothing, and Bi's in Bi₂Se₃ by over half.", "The gradients are those of the magnetic state, whose order, uneven filling of the orbitals or slight distortion can give a site a gradient or an asymmetry that the structure's symmetry forbids. Where it makes a site's atoms differ, the largest is given. An NQR line leaves out the hyperfine field of that order, which would split it.", "Our tests had no ²H, and no ¹⁴N in a molecule. Where water or a CH₃, NH₃ or NH₄ group turns, a measured coupling is an average, and can be far smaller.", "The remaining notes are on the crystal's structure and ground state.", "Without a U, the gap in r²SCAN+rVV10 of a compound with moments on an open d shell can be several times too narrow.", "r²SCAN+rVV10 can choose the wrong magnetic order, or give one to a crystal that really has none."], "caution": "Some of these results are doubtful; see the notes after them.", "structure": {"cell": {"a": 6.369, "b": 8.307, "c": 10.041, "alpha": 93.4, "beta": 105.9, "gamma": 99.17}, "sites": [["Ni", "1a", 0, 0, 0], ["Au", "1f", 0.5, 0, 0.5], ["Au", "1g", 0, 0.5, 0.5], ["C", "2i", 0.0104, 0.4245, 0.6856], ["C", "2i", 0.0995, 0.7302, 0.5902], ["C", "2i", 0.3162, 0.0037, 0.3047], ["C", "2i", 0.4517, 0.224, 0.5504], ["O", "2i", 0.0144, 0.2491, 0.0331], ["O", "2i", 0.2611, 0.0282, 0.9162], ["O", "2i", 0.3971, 0.445, 0.1645], ["O", "2i", 0.4156, 0.703, 0.0024], ["N", "2i", 0.0218, 0.3827, 0.7944], ["N", "2i", 0.1555, 0.8637, 0.6429], ["N", "2i", 0.2115, 0.0056, 0.1915], ["N", "2i", 0.4265, 0.3544, 0.5809], ["H", "2i", 0.0173, 0.2975, 0.9458], ["H", "2i", 0.1475, 0.3135, 0.1025], ["H", "2i", 0.2271, -0.0043, 0.8168], ["H", "2i", 0.2681, 0.7322, 0.9741], ["H", "2i", 0.3803, 0.126, 0.9416], ["H", "2i", 0.4042, 0.6173, 0.0649], ["H", "2i", 0.4716, 0.4919, 0.2602], ["H", "2i", 0.4981, 0.3896, 0.1272]], "relaxed_in": "r²SCAN+rVV10", "starting_structure": "a measured one from the Crystallography Open Database"}, "values": {"sites": {"Ni": {"Vzz_1e21_V_per_m2": 0.73, "asymmetry": 0.6, "isotope": "61Ni", "quadrupole_coupling_size_MHz": 2.87, "highest_NQR_line_MHz": 1.52}, "Au1": {"Vzz_1e21_V_per_m2": 57.3, "asymmetry": 0.07, "Vzz_axis": "at 90° to its shortest bond (to C)", "isotope": "197Au", "quadrupole_coupling_size_MHz": 757, "highest_NQR_line_MHz": 379}, "Au2": {"Vzz_1e21_V_per_m2": 60.9, "asymmetry": 0.06, "Vzz_axis": "at 90° to its shortest bond (to C)", "isotope": "197Au", "quadrupole_coupling_size_MHz": 806, "highest_NQR_line_MHz": 403}, "C1": {"Vzz_1e21_V_per_m2": -4.44, "asymmetry": 0.02}, "C2": {"Vzz_1e21_V_per_m2": -4.56, "asymmetry": 0.07}, "C3": {"Vzz_1e21_V_per_m2": -4.44, "asymmetry": 0.04}, "C4": {"Vzz_1e21_V_per_m2": -4.45, "asymmetry": 0.08}, "O1": {"Vzz_1e21_V_per_m2": -10.7, "asymmetry": 0.78, "isotope": "17O", "quadrupole_coupling_size_MHz": 6.63, "highest_NQR_line_MHz": 1.82}, "O2": {"Vzz_1e21_V_per_m2": -14.0, "asymmetry": 0.62, "isotope": "17O", "quadrupole_coupling_size_MHz": 8.66, "highest_NQR_line_MHz": 2.44}, "O3": {"Vzz_1e21_V_per_m2": -11.7, "asymmetry": 0.95, "isotope": "17O", "quadrupole_coupling_size_MHz": 7.23, "highest_NQR_line_MHz": 1.93}, "O4": {"Vzz_1e21_V_per_m2": -12.0, "asymmetry": 0.86, "isotope": "17O", "quadrupole_coupling_size_MHz": 7.42, "highest_NQR_line_MHz": 2.01}, "N1": {"Vzz_1e21_V_per_m2": -7.82, "asymmetry": 0.07, "isotope": "14N", "quadrupole_coupling_size_MHz": 3.86, "highest_NQR_line_MHz": 2.97}, "N2": {"Vzz_1e21_V_per_m2": -8.17, "asymmetry": 0.09, "isotope": "14N", "quadrupole_coupling_size_MHz": 4.04, "highest_NQR_line_MHz": 3.12}, "N3": {"Vzz_1e21_V_per_m2": -6.36, "asymmetry": 0.1, "isotope": "14N", "quadrupole_coupling_size_MHz": 3.14, "highest_NQR_line_MHz": 2.43}, "N4": {"Vzz_1e21_V_per_m2": -8.0, "asymmetry": 0.1, "isotope": "14N", "quadrupole_coupling_size_MHz": 3.96, "highest_NQR_line_MHz": 3.07}, "H1": {"Vzz_1e21_V_per_m2": 2.91, "asymmetry": 0.12, "isotope": "2H", "quadrupole_coupling_size_MHz": 0.201, "highest_NQR_line_MHz": 0.157}, "H2": {"Vzz_1e21_V_per_m2": 3.0, "asymmetry": 0.1, "isotope": "2H", "quadrupole_coupling_size_MHz": 0.207, "highest_NQR_line_MHz": 0.161}, "H3": {"Vzz_1e21_V_per_m2": 3.64, "asymmetry": 0.13, "isotope": "2H", "quadrupole_coupling_size_MHz": 0.251, "highest_NQR_line_MHz": 0.197}, "H4": {"Vzz_1e21_V_per_m2": 3.41, "asymmetry": 0.11, "isotope": "2H", "quadrupole_coupling_size_MHz": 0.236, "highest_NQR_line_MHz": 0.183}, "H5": {"Vzz_1e21_V_per_m2": 3.01, "asymmetry": 0.15, "isotope": "2H", "quadrupole_coupling_size_MHz": 0.208, "highest_NQR_line_MHz": 0.164}, "H6": {"Vzz_1e21_V_per_m2": 3.19, "asymmetry": 0.12, "isotope": "2H", "quadrupole_coupling_size_MHz": 0.221, "highest_NQR_line_MHz": 0.172}, "H7": {"Vzz_1e21_V_per_m2": 3.63, "asymmetry": 0.1, "isotope": "2H", "quadrupole_coupling_size_MHz": 0.251, "highest_NQR_line_MHz": 0.194}, "H8": {"Vzz_1e21_V_per_m2": 3.09, "asymmetry": 0.11, "isotope": "2H", "quadrupole_coupling_size_MHz": 0.214, "highest_NQR_line_MHz": 0.166}}}, "ground_state": {"method": "r²SCAN+rVV10", "program": "our DFT code", "energy_above_hull_meV_per_atom": 294, "magnetic_order": "ferromagnetic", "kind_of_order_is_decided_in_this_method": false}, "notes_on_the_results": {"notes": ["By Löwdin's projections in our DFT code, Au1's d orbitals hold 9.07 electrons, and dxy + dx²−y² − (dxz + dyz)/2 − dz² is −0.60, with z along the axis of Vzz; Au2's d orbitals hold 9.07 electrons, and dxy + dx²−y² − (dxz + dyz)/2 − dz² is −0.60, with z along the axis of Vzz. These counts move charge from anions to cations, so they compare only between sites with like neighbours, and to about 0.03 electron. A positive imbalance makes Vzz more positive, but uneven p orbitals, which aren't counted, often outweigh it.", "The gradient at Au1 and Au2 is less sure than the known error says. Those of linear gold(I) were 11 to 38% too small, and those of square-planar gold(III) up to 1.9 mm/s off, most of all where the measured one is near zero.", "The gradient at Ni is less sure than the known error says. In our repeats of gradients over 0.3 × 10²¹ V/m² that passed our other checks, our DFT code's and VASP's sizes differed by over a quarter at 17 of 48 sites of Ni, against 4% of the sites of most other elements.", "Where the asymmetry is near 1, Vzz's sign and axis say little.", "The remaining notes are on the crystal's structure and ground state.", "Its volume ends 6% smaller than in the measured structure from which it began. The calculation leaves out thermal and zero-point expansion.", "The magnetic order is undecided, since the lowest states are too close to rank with confidence.", "The gap depends on the order: in r²SCAN+rVV10 and on the same k-points, another state, with opposed spins and no net moment, has a gap that is 0.05 eV wider."]}, "run_times": {"this_property": ["Our DFT code, r²SCAN+rVV10 single point with electric field gradients (43 atoms, 96 k-points, spin-polarised): 62 s on 16 vCPUs (Intel Xeon).", "Our DFT code, r²SCAN+rVV10 single point (43 atoms, 96 k-points, spin-polarised): 94 s on 16 vCPUs (AMD EPYC).", "Together these used 42 vCPU-minutes."]}}